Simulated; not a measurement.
{"formula": "Ba2CuTeO6", "space_group": "P-1", "property": "relaxed structure and ground state", "method": {"name": "r²SCAN+rVV10", "program": "dft", "spin_orbit_shift_from": {"band gap": "r²SCAN+rVV10+SOC", "formation energy": "r²SCAN+rVV10+SOC"}, "in_general": "The crystal is relaxed with density functional theory in a plane-wave PAW code, using r²SCAN+rVV10, with spin. That is r²SCAN, a meta-GGA functional, with the nonlocal rVV10 term for dispersion forces. DFT starts from a learned potential's guess (PET-MAD or PET-OMat) where that lies near the starting structure, and from the starting structure too where the guess goes far. A few collinear magnetic orders are tried wherever a moment survives, and the relaxation keeps the starting symmetry unless such an order lowers it. All this is at 0 K, for perfectly ordered crystals, without zero-point energy, spin–orbit coupling or a Hubbard U."}, "values": {"volume_Å3_per_atom": 14.0, "density_g_per_cm3": 6.66, "formation_energy_eV_per_atom": -2.082, "cohesive_energy_eV_per_atom": 4.9, "band_gap_eV": 1.07, "least_direct_gap_eV": 1.14, "formation_energy_with_spin_orbit_eV_per_atom": -2.075, "band_gap_with_spin_orbit_eV": 1.06, "magnetic_order": "antiferromagnetic", "net_spin_moment_μB_per_formula_unit": 0.0, "largest_atomic_spin_moment_μB": 0.65}, "structure": {"cell": {"a": 5.7, "b": 5.839, "c": 10.085, "alpha": 74.31, "beta": 88.96, "gamma": 60.97}, "sites": [["Ba", "2i", 0.1272, 0.7388, 0.377], ["Ba", "2i", 0.293, 0.4329, 0.8515], ["Cu", "2i", 0.3957, 0.1857, 0.2154], ["Te", "1a", 0, 0, 0], ["Te", "1f", 0.5, 0, 0.5], ["O", "2i", 0.1617, 0.6327, 0.1223], ["O", "2i", 0.1633, 0.2049, 0.3755], ["O", "2i", 0.1651, 0.0915, 0.1286], ["O", "2i", 0.3232, 0.8928, 0.9068], ["O", "2i", 0.3718, 0.2742, 0.5954], ["O", "2i", 0.3798, 0.7928, 0.6404]], "relaxed_in": "r²SCAN+rVV10", "starting_structure": "a calculated one from the Open Quantum Materials Database", "before_relaxation": {"space_group": "C2/m", "cell": {"a": 10.242, "b": 5.714, "c": 10.159, "beta": 108.12}, "sites": [["Ba", "4i", 0.1287, 0, 0.3735], ["Ba", "4i", 0.2848, 0, 0.8555], ["Cu", "4i", 0.4066, 0, 0.2169], ["Te", "2a", 0, 0, 0], ["Te", "2d", 0, 0.5, 0.5], ["O", "4i", 0.1859, 0, 0.1251], ["O", "4i", 0.3626, 0, 0.5949], ["O", "8j", 0.0502, 0.2431, 0.8876], ["O", "8j", 0.1046, 0.2678, 0.6326]]}}, "notes_on_the_results": {"notes": ["Relaxed Ba₂CuTeO₆: space group P-1, 20 atoms in the primitive cell, 14.00 Å³ per atom, 6.66 g/cm³", "The crystal began in space group C2/m with 20 atoms in the primitive cell, and lost some of that symmetry.", "Neighbours: Ba1 and Ba2 have 12 O at 2.71 to 3.31 Å. Cu has 6 O (5 at 1.95 to 2.19 and 1 at 2.54 Å) [CuO₆ octahedron, uneven bonds, angles 71 to 99°]. Te1 and Te2 have 6 O at 1.91 to 1.95 Å [TeO₆ octahedron, angles 85 to 95°]. O1, O2 and O6 have 1 Te at 1.91 to 1.94 Å, 1 Cu at 2.02 to 2.19 Å (Te–O–Cu 87 to 165°) and 4 Ba at 2.78 to 3.20 Å. O3 and O4 have 1 Te at 1.94 to 1.95 Å, 1 Cu at 1.95 Å (Te–O–Cu 163 to 170°) and 4 Ba at 2.80 to 3.31 Å. O5 has 1 Te at 1.92 Å, 1 Cu at 2.54 Å and 4 Ba at 2.71 to 2.93 Å. The shortest Cu–Te distance is 2.74 Å, Ba–Cu 3.40 Å, Ba–Te 3.50 Å and Ba–Ba 3.87 Å.", "DFT ends in this structure both from the starting structure and from a learned potential's guess.", "Formation energy: −2.082 eV per atom, from bcc Ba (space group Im-3m), fcc Cu (space group Fm-3m), trigonal Te (space group P3_121) and O₂ molecules.", "Magnetism: antiferromagnetic, with no net moment. Spins are opposed in all of the Cu–Cu pairs at 5.23 Å and in all at 5.36 Å. The spins form (−1 1 2) layers 1.2 to 1.5 Å apart, two up and two down. The moments within atomic spheres, whose radii are about 0.4 of each atom's shortest bond and so grow with it, are Cu ±0.65, O3 ±0.03, O4 ±0.03, O2 ±0.09, O6 ±0.09 μB.", "This is the lowest state found from 20 collinear starts. On one structure from earlier in the search, far from the final one, rougher runs with fewer k-points give the states these energies in meV per Cu, by the share of Cu–Cu pairs that are opposed: this order (all at 5.23 Å, half at 5.38 Å and all at 5.48 Å), −12.4; all at 5.23 Å, all at 5.38 Å and all at 5.48 Å, −4.2; none at 5.23 Å, none at 5.38 Å and all at 5.48 Å, −4.1; none at 5.23 Å, half at 5.38 Å and none at 5.48 Å, −3.8; parallel, 0. With each relaxed and with the full k-points, this state lies 7.6 meV per Cu below parallel spins. The list leaves out further states, from +2.2 up.", "Parallel spins gain 9.9 meV per Cu by a distortion that changes the crystal's symmetry, to which an opposed order led, and the comparison allows for that.", "Band gap (r²SCAN+rVV10): 1.07 eV, indirect. The least direct gap is 1.14 eV. That is in the zone of the magnetic cell, which is twice as large as the crystal's primitive cell and folds its bands.", "Band gap in r²SCAN+rVV10, with spin–orbit coupling: 1.06 eV, against 1.07 eV without it.", "Spin moments in μB with the coupling (and without it, on the same k-mesh), given without their signs, and started from the ground state's own along c: Cu 0.65 (0.65). Orbital moments aren't counted.", "In r²SCAN+rVV10 the coupling raises the formation energy by 0.007 eV per atom, to −2.075."]}, "run_times": {"this_calculation": ["r²SCAN+rVV10 single point, 37 runs (spin-polarised): from 6 s (20 atoms, 32 k-points) to 58 s (40 atoms, 72 k-points) on 16 vCPUs, summing to 12 min.", "r²SCAN+rVV10 single point (20 atoms, 64 k-points, light settings): 9 s on 4 vCPUs (AMD EPYC).", "r²SCAN+rVV10 relaxation, 5 runs (spin-polarised): from 16 s (20 atoms, 32 k-points, 6 steps) to 4.0 min (40 atoms, 96 k-points, 9 steps) on 16 vCPUs (AMD EPYC), summing to 6.9 min.", "r²SCAN+rVV10 single point with band energies, 2 runs (40 atoms, 96 k-points, spin-polarised): 60 s (bands at 38 k-points) and 3.5 min (bands at 98 k-points) on 16 vCPUs (AMD EPYC).", "r²SCAN+rVV10+SOC single point with band energies (40 atoms, 12 k-points, bands at 13 k-points): 4.8 min on 16 vCPUs (AMD EPYC).", "Together these used 7.5 vCPU-hours."]}}